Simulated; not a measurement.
{"formula": "Cs2KPtO2", "space_group": "Pnnm", "property": "orbital make-up of the electronic states", "method": {"name": "r²SCAN+rVV10, with Löwdin's projections of the states", "program": "our DFT code", "known_error": "In our tests on 61 crystals, our DFT code and VASP agreed within 0.05 eV on a centre and 1 point on a share nine times in ten, but another choice of orbitals often changes a share by 10 to 60% of itself, and typically moves a centre by 0.1 eV, or by 0.3 for an early metal's d and 0.7 for a metal's p."}, "notes": ["Our DFT code projects the states on free atoms' orbitals, made orthogonal by Löwdin's method, and our own script averages over energy, so counts and shares are approximate.", "A shell's centre is the mean energy of the middle 80% of its filled states, over all its element's atoms, and its marks are the means around their 10% and 90% points. Its count includes its share of the bonds, so a formally empty shell has one too.", "What a shell has below the lowest energy that is counted, as in the 2s bands of N, O and F, is left out, so its count can be short.", "Energies are from the valence-band top, and states are counted down to −12 eV, or −17 for Cs 5p and K 3p. A shell may have gaps between its marks, so its centre is a mean and needn't be a level. Weight in a distant band can pull a mark far out, and the centre too.", "The shares of the highest filled and the lowest empty state are means over any states that are degenerate with them. Those within 0.3 eV can differ, since a flatter band nearby can outweigh that state.", "The rest of the states lies in shells that aren't named, such as most elements' outer s, or in no orbital, as between the atoms. Most metals' empty p shells aren't projected on, so their neighbours' counts and shares take in part of that weight.", "The empty d shell of Cs isn't projected on, so the other atoms' shares take in part of that weight.", "These states are calculated without spin–orbit coupling, which would split Cs 5p and Pt 5d.", "The remaining notes are on the crystal's structure and ground state.", "Without a U, the gap in r²SCAN+rVV10 of a compound with moments on an open d shell can be several times too narrow.", "The magnetic orders were compared without spin–orbit coupling, which is strong on Pt, and can change which is lowest.", "r²SCAN+rVV10 can choose the wrong magnetic order, or give one to a crystal that really has none."], "caution": "The crystal's structure or ground state is in some doubt; see the notes after the results.", "structure": {"cell": {"a": 6.288, "b": 11.185, "c": 4.281}, "sites": [["Cs", "4g", 0.3821, 0.2458, 0], ["K", "2a", 0, 0, 0], ["Pt", "2c", 0, 0.5, 0], ["O", "4g", 0.2618, 0.5923, 0]], "relaxed_in": "r²SCAN+rVV10", "starting_structure": "a calculated one from the Alexandria database"}, "values": {"filled_shells": {"Cs 5p": {"electrons_per_atom": 5.9, "centre_eV": -9.81, "lower_mark_eV": -10.6, "upper_mark_eV": -9.0}, "K 3p": {"electrons_per_atom": 5.9, "centre_eV": -14.99, "lower_mark_eV": -15.3, "upper_mark_eV": -14.8}, "Pt 5d": {"electrons_per_atom": 8.6, "centre_eV": -2.64, "lower_mark_eV": -5.0, "upper_mark_eV": -0.6}, "O 2p": {"electrons_per_atom": 5.2, "centre_eV": -3.37, "lower_mark_eV": -5.6, "upper_mark_eV": -1.1}}, "shares_within_0.3_eV_of_the_valence_band_top_percent": {"Pt 5d": 49, "O 2p": 45, "the rest": 6}, "shares_within_0.3_eV_of_the_conduction_band_bottom_percent": {"Pt 5d": 53, "O 2p": 41, "the rest": 6}, "shares_of_the_highest_filled_state_percent": {"Pt 5d": 48, "O 2p": 47, "the rest": 5}, "shares_of_the_lowest_empty_state_percent": {"Pt 5d": 56, "O 2p": 36, "the rest": 8}, "other_spins_edge_below_the_valence_band_top_eV": 0.28, "other_spins_edge_above_the_conduction_band_bottom_eV": 1.2, "top_and_bottom_have_opposite_spins": false}, "ground_state": {"method": "r²SCAN+rVV10", "program": "our DFT code", "energy_above_hull_meV_per_atom": 55, "magnetic_order": "ferromagnetic", "kind_of_order_is_decided_in_this_method": false}, "notes_on_the_results": {"notes": ["The highest energy at which Cs 5p holds most of the states is −8.92 eV, and the next band begins 2.95 eV above that. The highest energy at which K 3p holds most of the states is −14.77 eV, and the next band begins 3.85 eV above that.", "The remaining notes are on the crystal's structure and ground state.", "The magnetic order is undecided, since the lowest states are too close to rank with confidence.", "The gap depends on the order: in r²SCAN+rVV10 and on the same k-points, another state, with opposed spins and no net moment, has a gap that is 0.10 eV wider."]}, "run_times": {"this_property": ["Our DFT code, r²SCAN+rVV10 single point with density of states (12 atoms, 105 k-points, 585-point k-mesh for the density of states, spin-polarised): 55 s on 16 vCPUs (Intel Xeon)."]}}